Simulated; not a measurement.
{"formula": "BaCaZnO3", "space_group": "Cmcm", "property": "orbital make-up of the electronic states", "method": {"name": "r²SCAN, with Löwdin's projections of the states", "program": "our DFT code", "known_error": "In our tests on 61 crystals, our DFT code and VASP agreed within 0.05 eV on a centre and 1 point on a share nine times in ten, but another choice of orbitals often changes a share by 10 to 60% of itself, and typically moves a centre by 0.1 eV, or by 0.3 for an early metal's d and 0.7 for a metal's p."}, "notes": ["Our DFT code projects the states on free atoms' orbitals, made orthogonal by Löwdin's method, and our own script averages over energy, so counts and shares are approximate.", "A shell's centre is the mean energy of the middle 80% of its filled states, over all its element's atoms, and its marks are the means around their 10% and 90% points. Its count includes its share of the bonds, so a formally empty shell has one too.", "What a shell has below the lowest energy that is counted, as in the 2s bands of N, O and F, is left out, so its count can be short.", "In our tests against measurement (in arXiv:1505.05245 and arXiv:2007.11150), r²SCAN put the d states of Zn and Cd 1.6 to 3.2 eV too high.", "Energies are from the valence-band top, and states are counted down to −12 eV, or −17 for Ba 5p and Zn 3d. A shell may have gaps between its marks, so its centre is a mean and needn't be a level. Weight in a distant band can pull a mark far out, and the centre too.", "The shares of the highest filled and the lowest empty state are means over any states that are degenerate with them. Those within 0.3 eV can differ, since a flatter band nearby can outweigh that state.", "The empty d shells of Ba and Ca are projected on for the shares, and not for the counts.", "The d shells of Ba and Ca are wide enough to take in part of the neighbours' states, so their weight in the filled states can be too high.", "These states are calculated without spin–orbit coupling, which would split Ba 5p.", "The remaining notes are on the crystal's structure and ground state.", "The gap in r²SCAN is typically 20 to 30% too narrow, by our tests."], "caution": "Some of these results are doubtful; see the notes after them.", "structure": {"cell": {"a": 3.517, "b": 11.813, "c": 9.103}, "sites": [["Ba", "4c", 0, 0.254, 0.25], ["Ca", "4a", 0, 0, 0], ["Zn", "4c", 0, 0.5268, 0.25], ["O", "4c", 0, 0.9373, 0.25], ["O", "8f", 0, 0.3779, 0.5789]], "relaxed_in": "r²SCAN", "starting_structure": "a calculated one from the Alexandria database"}, "values": {"filled_shells": {"Ba 5p": {"electrons_per_atom": 5.9, "centre_eV": -11.14, "lower_mark_eV": -11.6, "upper_mark_eV": -10.5}, "Zn 3d": {"electrons_per_atom": 9.9, "centre_eV": -5.15, "lower_mark_eV": -5.5, "upper_mark_eV": -3.2}, "O 2p": {"electrons_per_atom": 5.4, "centre_eV": -1.43, "lower_mark_eV": -4.0, "upper_mark_eV": -0.3}}, "shares_within_0.3_eV_of_the_valence_band_top_percent": {"O 2p": 87, "Zn 3d": 7, "Ba 5d": 2, "Ca 3d": 1, "the rest": 3}, "shares_within_0.3_eV_of_the_conduction_band_bottom_percent": {"Ba 5d": 19, "O 2p": 11, "Ca 3d": 3, "the rest": 66}, "shares_of_the_highest_filled_state_percent": {"O 2p": 91, "Zn 3d": 7, "the rest": 2}, "shares_of_the_lowest_empty_state_percent": {"O 2p": 9, "Ba 5d": 9, "Ca 3d": 1, "the rest": 81}}, "ground_state": {"method": "r²SCAN", "program": "our DFT code", "energy_above_hull_meV_per_atom": 86, "magnetic_order": "none"}, "notes_on_the_results": {"notes": ["The highest energy at which Ba 5p holds most of the states is −10.45 eV, and the next band begins 4.80 eV above that.", "The rest of the states lies in shells that aren't named, such as most elements' outer s, or in no orbital, as between the atoms. At the conduction-band bottom it is so large that the named shells are a poor description. Most metals' empty p shells aren't projected on, so their neighbours' counts and shares take in part of that weight."]}, "run_times": {"this_property": ["Our DFT code, r²SCAN single point with density of states, 2 runs (12 atoms, 192 k-points, 1,734-point k-mesh for the density of states): 28 to 30 s each on 16 vCPUs (AMD EPYC).", "Of these, the runs added for the analysis of the shells (methods run: r²SCAN) used 7.5 vCPU-minutes.", "Of these, the runs added for the analysis of the band edges (methods run: r²SCAN) used 8.0 vCPU-minutes.", "A calculation may also rest on runs that weren't added for it."]}}